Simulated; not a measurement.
{"formula": "CdSnP2", "space_group": "I-42d", "property": "Pockels effect", "method": {"name": "r²SCAN perturbation theory for χ⁽²⁾, the Raman tensors and the Born charges, and r²SCAN+rVV10 finite displacements for the vibrations at Γ, in a clamped cell at 0 K and at low optical frequency", "program": "The DFT code, with our own scripts for combining those by Veithen, Gonze and Ghosez's formula", "known_error": "In our tests on three crystals whose gaps in r²SCAN are under 1.5 eV, CdSe's r was 0.9 times the measured one, GaAs's 1.4 times, and CuCl's had the wrong sign."}, "notes": ["r is in Voigt's notation, with x, y and z along a, b and c. Symmetry gives the entries that aren't listed, and all change sign in the inverted crystal.", "Each largest value is over all polarisations of the light and directions of the field. The field's sense, which isn't given, is the one that makes r positive, and its parts' signs follow that.", "A field E changes the refractive index n by −n³rE/2.", "The values leave out spin–orbit coupling."], "caution": "The crystal's structure or ground state is in some doubt; see the notes after the results.", "values": {"largest_r_pm_per_V": 4.64, "largest_n3r_pm_per_V": 160, "largest_n3r_over_the_permittivity_along_the_field_pm_per_V": 12.1, "of_the_largest_r": {"light_polarised": "at θ = 56° from z and φ = 45° from x", "field": "at θ = 53° from z and φ = 45° from x", "electrons_part_pm_per_V": 5.29, "ions_part_pm_per_V": -0.65, "clamped_permittivity_along_the_field": 13.3, "vibrations_that_give_most": [{"frequency_cm-1": 311, "part_pm_per_V": -0.24, "kinetic_energy": "79% on P and 18% on Sn"}, {"frequency_cm-1": 338, "part_pm_per_V": -0.15, "kinetic_energy": "86% on P and 14% on Sn"}, {"frequency_cm-1": 350, "part_pm_per_V": -0.13, "kinetic_energy": "88% on P and 12% on Sn"}]}, "r_pm_per_V": {"r63": -4.1, "r41": -3.97}, "electrons_parts_pm_per_V": {"r63": -4.66, "r41": -4.54}, "ions_parts_pm_per_V": {"r63": 0.56, "r41": 0.56}, "refractive_indices_for_light_polarised": {"across c": 3.243, "along c": 3.288}}, "measured": ["Measured: refractive index 3.1 (chalcopyrite, at 1600 nm, in the basal plane).", "Measured: refractive index 3.1 (chalcopyrite, at 1600 nm)."], "structure": {"cell": {"a": 5.911, "c": 11.551}, "sites": [["Cd", "4a", 0, 0, 0], ["Sn", "4b", 0, 0, 0.5], ["P", "8d", 0.2571, 0.25, 0.125]], "relaxed_in": "r²SCAN+rVV10", "starting_structure": "a calculated one from the Materials Project"}, "ground_state": {"method": "r²SCAN+rVV10", "program": "dft", "energy_above_hull_meV_per_atom": 0, "magnetic_order": "none"}, "notes_on_the_results": {"notes": ["The electrons' response keeps r²SCAN's own gap, which is about 0.8 eV on its k-mesh, though a mesh can miss the band edges. The cell is clamped, as above its acoustic resonances, so the part that a piezoelectric strain adds is left out.", "The product n³r is largest for about the same light and field as r.", "The ratio of n³r to the clamped permittivity along the field is largest for about the same light and field as r.", "The remaining notes are on the crystal's structure and ground state.", "At its size, the gap in r²SCAN+rVV10 is typically 20 to 40% too narrow, by our tests, and can be under half the real one."]}, "run_times": {"this_property": ["r²SCAN DFPT Raman tensors and χ⁽²⁾ with their ground state (8 atoms, 4×4×4 k-mesh, 2,016-point k-mesh for the field's response in a reduced basis): 2.6 h on 16 vCPUs (AMD EPYC).", "r²SCAN+rVV10 finite-difference Γ-point phonons with their ground state (8 atoms, 147 k-points): 1.7 min on 16 vCPUs (AMD EPYC).", "r²SCAN DFPT permittivity and Born charges with their ground state, 2 runs (8 atoms): 2.6 min (147 k-points, 256-point k-mesh for the field's response in a reduced basis) and 11 min (432 k-points, 1,512-point k-mesh for the field's response in a reduced basis) on 16 vCPUs (Intel Xeon).", "Together these used 45 vCPU-hours."]}}